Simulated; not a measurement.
{"material": "amorphous Al₆₇Si₃₃ oxide", "family": "silicate glasses and oxynitrides", "design": {"base": "Al", "second": "Si", "second_percent": 33, "third": null, "third_percent": 0, "fourth": null, "fourth_percent": 0, "nitrogen": 0}, "nominal_atomic_percent": {"Al": 25.14, "O": 62.48, "Si": 12.38}, "method": "One cell of this glass, which learned potentials quenched from the melt and DFT then relaxed. One cell's values scatter about the glass's. Springs kept the hot anions from pairing. So fast a quench leaves more disorder than a real glass has, and the composition may really crystallise or unmix. VASP then calculated the cells in r²SCAN+rVV10 at one k-point, without spin. A cell counts as relaxed if no force is over 0.15 eV/Å. A learned potential proposes how the ions follow a strain or a field, and directions in which it slides are pinned. That can leave one cell's modulus a fifth too high. The moduli are Voigt's averages, an upper bound. Neighbours are counted within 1.32 times the cation's usual distance to its three nearest anions, and their means are over the cations. The mean bond length averages each kind of bond's median. The formation energy is from the elements' crystals and molecules, whose runs had their own cutoff and k-meshes, with no correction. The electrons' responses are plain r²SCAN's. The spectrum is of independent electrons on a finer mesh, with the empty bands raised by HSE06's shift. Tauc's line is fitted where α is 30,000 to 200,000 per cm, and no gap is given where it ends well below the cells' lowest transitions. The index is at 633 nm, from ε∞ in a finite field, with that spectrum's dispersion.", "check_against_measurements": {"summary": "Against measurements on dense films and bulk glasses of oxides and oxynitrides, this method's mean error, and its root-mean-square error in a change, were: density 1% low and 5% (45 cases); Young's modulus 18% low and 21% (29 cases); index 1% high and 3% (34 cases); dielectric constant κ 3% low and 37% (76 cases); Tauc gap 13% low and 23% (31 cases, and 1 with no value). Over amorphous materials of all sorts, they were 1% high and 2% for 50 bond lengths, and 1% high and 13% for 53 coordination numbers. No formation energy or thermal conductivity was compared.", "properties": {"density": {"bar": "met", "least_change_taken_as_resolved": "12%"}, "Young's modulus": {"bar": "missed, with an error in a change of 21% (23% among films), against a bar of 11% and 64% for predicting no change", "least_change_taken_as_resolved": "26%"}, "refractive index": {"bar": "missed, with an error in a change of 4.1% among films, against a bar of 3.5% and 19% for predicting no change", "least_change_taken_as_resolved": "7%"}, "dielectric constant κ": {"bar": "missed, with an error in a change of 37% (45% among films), against a bar of 15% and 90% for predicting no change", "least_change_taken_as_resolved": "57%"}, "Tauc gap": {"bar": "missed, with an error in a change of 23%, against a bar of 9% and 39% for predicting no change", "least_change_taken_as_resolved": "26%"}, "mean bond length": {"bar": "missed, with an error in a change of 2.7% among films, against a bar of 2% and 22% for predicting no change", "least_change_taken_as_resolved": "4%"}, "mean coordination number": {"bar": "missed, with an error in a change of 13% (15% among films), against a bar of 10% and 69% for predicting no change", "least_change_taken_as_resolved": "17%"}}}, "atoms_in_the_cell": {"Al": 26, "O": 63, "Si": 12}, "density_g_per_cm3": 2.843, "youngs_modulus_gpa": 92.261, "mean_coordination": 4.316, "mean_bond_length_angstrom": 1.754, "formation_energy_ev_per_atom": -3.094, "static_dielectric_constant": 7.887, "refractive_index": 1.606, "tauc_gap_ev": 5.983, "bulk_modulus_gpa": 74.621, "shear_modulus_gpa": 35.652, "electronic_dielectric_constant": 2.545, "hse06_gap_between_levels_at_gamma_ev": 5.592, "failures": [], "structure_from_the_learned_potential": {"cubic_cell_side_angstrom": 10.619, "positions_angstrom": {"Al": [[1.962, 0.193, 2.344], [0.116, 7.965, 3.208], [9.917, 10.476, 2.819], [1.076, 9.4, 5.33], [9.358, 5.686, 4.892], [7.636, 6.084, 6.914], [6.851, 3.436, 5.248], [5.895, 10.41, 9.399], [2.017, 3.965, 10.037], [6.3, 9.208, 6.967], [6.056, 7.962, 1.138], [7.833, 0.988, 7.291], [1.33, 6.892, 0.48], [0.28, 2.954, 1.88], [0.864, 8.555, 8.069], [5.015, 2.178, 6.78], [9.639, 4.395, 10.05], [8.155, 1.673, 10.353], [4.372, 5.326, 5.242], [3.707, 10.025, 7.348], [6.815, 3.806, 0.751], [1.996, 0.676, 9.534], [2.456, 1.497, 5.197], [8.52, 8.751, 5.471], [1.774, 6.41, 5.63], [3.57, 9.623, 0.283]], "O": [[7.976, 6.606, 8.52], [1.872, 4.751, 8.498], [1.564, 3.759, 2.716], [8.397, 0.637, 3.056], [8.001, 4.744, 5.687], [4.672, 8.386, 7.185], [9.614, 0.776, 10.494], [0.445, 1.264, 2.383], [6.78, 2.092, 6.408], [2.212, 0.248, 0.613], [0.845, 6.851, 7.111], [10.445, 9.576, 6.86], [2.863, 7.919, 0.147], [5.317, 9.265, 0.118], [9.281, 6.354, 3.252], [5.201, 3.717, 0.138], [7.18, 2.033, 1.23], [5.105, 1.11, 10.279], [9.198, 8.852, 9.432], [5.716, 0.695, 3.058], [7.535, 7.662, 0.336], [2.198, 9.174, 6.822], [3.34, 10.183, 9.086], [4.296, 6.475, 9.061], [6.729, 8.291, 5.419], [6.292, 8.421, 2.787], [3.112, 0.862, 3.669], [2.905, 2.464, 9.972], [1.035, 9.703, 3.404], [6.755, 8.85, 8.672], [0.757, 7.09, 9.412], [7.037, 2.863, 3.662], [8.174, 3.443, 10.126], [9.474, 9.065, 4.05], [0.423, 5.105, 5.011], [0.953, 0.617, 5.518], [9.759, 5.71, 0.606], [9.961, 4.948, 8.443], [0.45, 3.44, 0.109], [1.237, 1.2, 8.052], [10.069, 9.375, 1.37], [7.848, 10.029, 6.517], [7.392, 0.848, 9.026], [2.76, 5.409, 4.404], [5.866, 6.044, 6.926], [7.404, 5.11, 1.698], [9.46, 1.522, 7.074], [5.083, 3.721, 5.546], [3.632, 9.728, 2.121], [9.511, 3.829, 2.441], [5.45, 0.052, 7.589], [0.796, 9.739, 9.493], [4.829, 2.921, 8.293], [1.023, 7.718, 4.775], [4.588, 9.324, 4.514], [8.876, 7.048, 5.959], [4.982, 6.588, 1.023], [3.395, 6.198, 6.545], [3.679, 1.041, 6.336], [2.037, 3.115, 5.262], [2.568, 5.479, 0.277], [5.136, 6.557, 4.311], [1.015, 7.092, 2.092]], "Si": [[7.113, 1.519, 2.81], [3.815, 6.559, 10.602], [1.64, 4.238, 4.214], [4.563, 6.796, 7.525], [4.412, 10.439, 3.332], [7.866, 7.907, 9.434], [5.651, 8.048, 4.188], [0.163, 0.66, 7.003], [8.978, 5.307, 1.992], [0.686, 5.799, 8.341], [10.038, 9.832, 10.429], [4.579, 2.544, 9.825]]}}, "structure_relaxed_by_dft": {"cubic_cell_side_angstrom": 10.613, "positions_angstrom": {"Al": [[1.964, 0.201, 2.344], [0.139, 7.977, 3.211], [9.917, 10.477, 2.833], [1.081, 9.399, 5.33], [9.349, 5.681, 4.893], [7.649, 6.073, 6.928], [6.844, 3.439, 5.26], [5.889, 10.397, 9.395], [2.008, 3.954, 10.026], [6.3, 9.194, 6.965], [6.049, 7.951, 1.134], [7.822, 0.985, 7.291], [1.31, 6.885, 0.48], [0.279, 2.946, 1.866], [0.866, 8.555, 8.058], [5.005, 2.175, 6.775], [9.624, 4.389, 10.033], [8.148, 1.674, 10.352], [4.36, 5.314, 5.218], [3.709, 10.017, 7.343], [6.803, 3.803, 0.757], [1.997, 0.685, 9.529], [2.456, 1.503, 5.195], [8.521, 8.747, 5.47], [1.778, 6.405, 5.619], [3.562, 9.614, 0.276]], "O": [[7.997, 6.593, 8.532], [1.874, 4.739, 8.485], [1.568, 3.756, 2.69], [8.397, 0.639, 3.075], [8.0, 4.738, 5.696], [4.669, 8.38, 7.179], [9.611, 0.782, 10.497], [0.445, 1.265, 2.389], [6.77, 2.091, 6.41], [2.208, 0.25, 0.615], [0.854, 6.846, 7.1], [10.441, 9.579, 6.857], [2.847, 7.915, 0.146], [5.313, 9.251, 0.112], [9.266, 6.343, 3.254], [5.188, 3.715, 0.148], [7.182, 2.033, 1.237], [5.101, 1.102, 10.28], [9.198, 8.852, 9.437], [5.719, 0.692, 3.061], [7.534, 7.66, 0.348], [2.203, 9.173, 6.818], [3.34, 10.181, 9.081], [4.278, 6.471, 9.054], [6.73, 8.293, 5.407], [6.287, 8.421, 2.779], [3.116, 0.866, 3.67], [2.9, 2.455, 9.969], [1.049, 9.706, 3.414], [6.755, 8.833, 8.667], [0.752, 7.085, 9.401], [7.027, 2.869, 3.672], [8.153, 3.444, 10.122], [9.475, 9.061, 4.048], [0.422, 5.104, 4.996], [0.953, 0.626, 5.517], [9.753, 5.706, 0.594], [9.954, 4.931, 8.422], [0.437, 3.429, 0.096], [1.224, 1.215, 8.058], [10.078, 9.378, 1.38], [7.848, 10.019, 6.52], [7.391, 0.838, 9.027], [2.758, 5.411, 4.384], [5.882, 6.045, 6.937], [7.393, 5.112, 1.696], [9.443, 1.53, 7.053], [5.072, 3.717, 5.55], [3.633, 9.725, 2.114], [9.503, 3.821, 2.423], [5.45, 0.048, 7.584], [0.803, 9.735, 9.484], [4.821, 2.913, 8.292], [1.034, 7.72, 4.774], [4.58, 9.314, 4.512], [8.872, 7.046, 5.96], [4.972, 6.584, 1.021], [3.399, 6.19, 6.528], [3.673, 1.036, 6.334], [2.04, 3.122, 5.246], [2.548, 5.471, 0.268], [5.141, 6.548, 4.306], [1.008, 7.081, 2.095]], "Si": [[7.113, 1.525, 2.819], [3.798, 6.553, 10.597], [1.635, 4.24, 4.19], [4.566, 6.787, 7.518], [4.41, 10.435, 3.329], [7.872, 7.9, 9.437], [5.649, 8.042, 4.183], [0.157, 0.672, 7.001], [8.97, 5.306, 1.988], [0.685, 5.792, 8.328], [10.046, 9.832, 10.429], [4.575, 2.539, 9.828]]}}, "run_times": ["melt and quench on the learned potential PET-MAD-S 1.6, 4 runs (96 to 101 atoms): 2,805 to 3,543 s each on 4 vCPUs (Intel Xeon).", "r²SCAN+rVV10 relaxation in VASP, 6 runs (96 to 104 atoms): 166 to 323 s each on 16 vCPUs (AMD EPYC, Intel Xeon).", "r²SCAN response to a field in VASP, 4 runs (96 to 104 atoms): 669 to 957 s each on 16 vCPUs (AMD EPYC, Intel Xeon).", "r²SCAN+rVV10 force constants in VASP, 4 runs (96 to 104 atoms): 346 to 507 s each on 16 vCPUs (AMD EPYC).", "r²SCAN+rVV10 elastic constants in VASP, 6 runs (96 to 104 atoms): 519 to 802 s each on 16 vCPUs (AMD EPYC, Intel Xeon).", "HSE06 levels in VASP, 4 runs (96 to 104 atoms): 107 to 150 s each on 16 vCPUs (AMD EPYC, Intel Xeon).", "r²SCAN optical spectrum in VASP, 4 runs (96 to 104 atoms): 304 to 625 s each on 16 vCPUs (AMD EPYC, Intel Xeon).", "r²SCAN response to a field in VASP (again, by damped steps, as the Born charges had missed their sum rule) (101 atoms): 939 s on 16 vCPUs (Intel Xeon).", "melt and quench on the learned potential PET-MAD-S 1.6 (with VASP's single points, to correct its pressure), 2 runs (104 atoms): 7,001 to 7,084 s each on 4 vCPUs (AMD EPYC)."]}